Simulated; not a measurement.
{"formula": "C8H24N6NiO4", "space_group": "P-1", "property": "refractive index and optical absorption", "method": {"name": "r²SCAN+rVV10 by independent particles, moved to HSE06's gap, without excitons, local fields, phonons or spin–orbit coupling", "program": "dft", "known_error": "We have no test on magnets, and in our tests on 54 other crystals with direct gaps over 1.2 eV, it missed the refractive index measured below the gap by 3% on average."}, "notes": ["In a magnet one shift for all transitions is crude, and those within an ion's own shell, which colour many such crystals, are missing.", "The onsets share the error of HSE06's gap. In our tests on 44 magnetic insulators of 3d metals, HSE06 missed the measured gap, mostly an edge of absorption, by 0.7 eV on average, and was usually too wide.", "Coordinates of k are in the reciprocal axes of the conventional cell.", "The remaining notes are on the crystal's structure and ground state.", "Without a U, the gap in r²SCAN+rVV10 of a compound with moments on an open d shell can be several times too narrow.", "r²SCAN+rVV10 can choose the wrong magnetic order, or give one to a crystal that really has none."], "caution": "The crystal's structure or ground state is in some doubt; see the notes after the results.", "values": {"refractive_index_at_long_wavelengths": 1.62, "electronic_permittivity": 2.62, "refractive_index_at_589_nm": 1.64, "refractive_index_at_589_nm_by_polarisation": {"at 42° from c": 1.57, "at 34° from a": 1.63, "at 36° from b": 1.71}, "birefringence_at_long_wavelengths": 0.13, "birefringence_at_589_nm": 0.139, "abbe_number": 44, "onset_of_direct_absorption_at_1_per_μm_eV": 3.93, "onset_above_band_gap_eV": 0.3, "onset_of_direct_absorption_at_10_per_μm_eV": 5.13, "direct_absorption_at_589_nm_per_μm": 0, "efficiency_of_an_ideal_solar_cell_0.5_μm_thick_by_direct_absorption_percent": 0.2}, "structure": {"cell": {"a": 6.325, "b": 6.824, "c": 8.952, "alpha": 70.84, "beta": 85.11, "gamma": 67.92}, "sites": [["N", "2i", 0.1125, 0.6673, 0.1401], ["N", "2i", 0.2139, 0.9534, 0.8055], ["N", "2i", 0.2547, 0.0385, 0.1098], ["H", "2i", 0.0292, 0.8448, 0.3801], ["H", "2i", 0.0253, 0.4863, 0.3654], ["H", "2i", 0.1353, 0.5521, 0.0855], ["H", "2i", 0.0858, 0.7541, 0.737], ["H", "2i", 0.198, 0.3585, 0.7827], ["H", "2i", 0.2433, 0.1759, 0.5805], ["H", "2i", 0.2665, 0.6405, 0.1863], ["H", "2i", 0.3262, 0.6077, 0.8686], ["H", "2i", 0.3344, 0.8557, 0.5136], ["H", "2i", 0.3707, 0.9439, 0.8361], ["H", "2i", 0.4491, 0.5655, 0.6118], ["H", "2i", 0.4309, 0.2581, 0.3497], ["Ni", "1a", 0, 0, 0], ["C", "2i", 0.0476, 0.3574, 0.7324], ["C", "2i", 0.1186, 0.1603, 0.6718], ["C", "2i", 0.2525, 0.752, 0.7633], ["C", "2i", 0.4093, 0.7286, 0.6261], ["O", "2i", 0.2788, 0.2217, 0.0756], ["O", "2i", 0.3894, 0.8773, 0.2136]], "relaxed_in": "r²SCAN+rVV10", "starting_structure": "a measured one from the Crystallography Open Database"}, "ground_state": {"method": "r²SCAN+rVV10", "program": "dft", "energy_above_hull_meV_per_atom": 228, "magnetic_order": "ferromagnetic", "kind_of_order_is_decided_in_this_method": false}, "notes_on_the_results": {"notes": ["Every transition is moved up by 1.74 eV, which makes the least direct gap 3.70 eV, as in HSE06. The band gap in HSE06 is 3.63 eV, and without phonons nothing is absorbed between the two.", "The transition across r²SCAN+rVV10's least direct gap, at the zone-boundary point k = (0.5, 0.5, 0), is weak: its Kane energy 2|p|²/m is 0.02 eV, as a mean over polarisations. No transition at that point up to 3.0 eV higher has a mean Kane energy of 1 eV.", "Some polarisation reaches 1 per μm at 3.73 eV, and each has done so by 4.98 eV. But they don't all reach it at once until 5.85 eV.", "Up to 11 eV, the mean ε₂, smoothed by 0.1 eV, has 5 peaks, of which the lowest in energy and the most prominent are 0.16 at 4.1 eV, 1.2 at 6.0 eV, 2.7 at 7.0 eV and 0.75 at 7.7 eV.", "The remaining notes are on the crystal's structure and ground state.", "Its volume ends 7% smaller than in the measured structure from which it began. The calculation leaves out thermal and zero-point expansion.", "The magnetic order is undecided, since the lowest states are too close to rank with confidence.", "The gap depends on the order: in r²SCAN+rVV10 and on the same k-points, another state, with opposed spins and no net moment, has a gap that is 0.16 eV wider."]}, "run_times": {"this_property": ["HSE06 single point with band energies (43 atoms, 24 k-points, bands at 4 k-points, spin-polarised): 23 s on 16 vCPUs (AMD EPYC).", "r²SCAN+rVV10 single point with independent-particle optics (43 atoms, 120 k-points, 162 bands, k·p interpolation between the k-points, spin-polarised): 75 s on 16 vCPUs (AMD EPYC).", "r²SCAN+rVV10 single point with independent-particle optics (43 atoms, 120 k-points, 1 k-point for the optics, 59 empty bands, spin-polarised): 59 s on 16 vCPUs (AMD EPYC).", "Together these used 42 vCPU-minutes."]}}